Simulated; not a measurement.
{"formula": "CaAgGa4", "space_group": "Cmcm", "property": "orbital make-up of the electronic states", "method": {"name": "r²SCAN, with Löwdin's projections of the states", "program": "our DFT code", "known_error": "In our tests on 61 crystals, our DFT code and VASP agreed within 0.05 eV on a centre and 1 point on a share nine times in ten, but another choice of orbitals often changes a share by 10 to 60% of itself, and typically moves a centre by 0.1 eV, or by 0.3 for an early metal's d and 0.7 for a metal's p."}, "notes": ["Our DFT code projects the states on free atoms' orbitals, made orthogonal by Löwdin's method, and our own script averages over energy, so counts and shares are approximate.", "A shell's centre is the mean energy of the middle 80% of its filled states, over all its element's atoms, and its marks are the means around their 10% and 90% points. Its count includes its share of the bonds, so a formally empty shell has one too.", "Energies are from the Fermi level, and states are counted down to −12 eV, or −17 for Ga 4s and Ga 4p. A shell may have gaps between its marks, so its centre is a mean and needn't be a level. Weight in a distant band can pull a mark far out, and the centre too.", "Densities of states are of both spins, and are converged to about 5%, except beside narrow peaks and in dips. Those at the Fermi level are averaged over about 0.1 eV, so beside a steep edge they take in its tail.", "The rest of the states lies in shells that aren't named, such as most elements' outer s, or in no orbital, as between the atoms. Most metals' empty p shells aren't projected on, so their neighbours' counts and shares take in part of that weight.", "The empty d shell of Ca is projected on for the shares, and not for the counts.", "The d shell of Ca is wide enough to take in part of the neighbours' states, so its weight at the Fermi level can be too high."], "structure": {"cell": {"a": 4.318, "b": 15.763, "c": 6.824}, "sites": [["Ca", "4c", 0, 0.3758, 0.25], ["Ag", "4c", 0, 0.727, 0.25], ["Ga", "4a", 0, 0, 0], ["Ga", "4c", 0, 0.5614, 0.25], ["Ga", "8f", 0, 0.1679, 0.0556]], "relaxed_in": "r²SCAN", "starting_structure": "a calculated one from the Alexandria database"}, "values": {"filled_shells": {"Ag 4d": {"electrons_per_atom": 9.7, "centre_eV": -5.85, "lower_mark_eV": -6.8, "upper_mark_eV": -4.6}, "Ga 4s": {"electrons_per_atom": 1.3, "centre_eV": -6.09, "lower_mark_eV": -9.7, "upper_mark_eV": -1.7}, "Ga 4p": {"electrons_per_atom": 2.2, "centre_eV": -3.4, "lower_mark_eV": -8.0, "upper_mark_eV": -0.7}}, "states_at_the_fermi_level_per_eV_per_atom": 0.24, "mean_states_per_eV_per_atom_in_ranges_from_the_fermi_level": {"−1.5 to 0 eV": 0.35, "−0.3 to 0 eV": 0.26, "0 to 0.3 eV": 0.24, "0 to 1.5 eV": 0.33}, "shares_at_the_fermi_level_percent": {"Ga 4p": 58, "Ga 4s": 19, "Ca 3d": 14, "Ag 4d": 4, "the rest": 5}, "states_at_the_fermi_level_per_eV_per_atom_of_its_element": {"Ca 3d": 0.21, "Ag 4d": 0.052, "Ga 4s": 0.067, "Ga 4p": 0.21}}, "ground_state": {"method": "r²SCAN", "program": "our DFT code", "energy_above_hull_meV_per_atom": 90, "magnetic_order": "none"}, "notes_on_the_results": {"notes": ["Within 1.5 eV of the Fermi level the density of states, per eV and atom and averaged over about 0.1 eV, is highest (0.48) at −1.25 eV. Within 1.5 eV of the Fermi level it is lowest (0.24) at +0.10 eV."]}, "run_times": {"this_property": ["Our DFT code, r²SCAN single point with density of states, 2 runs (12 atoms, 405 k-points, 2,560-point k-mesh for the density of states): 67 to 87 s each on 16 vCPUs (Intel Xeon).", "Of these, the runs added for the analysis of the shells (methods run: r²SCAN) used 23 vCPU-minutes.", "Of these, the runs added for the analysis of the Fermi level (methods run: r²SCAN) used 18 vCPU-minutes.", "A calculation may also rest on runs that weren't added for it."]}}